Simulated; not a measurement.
{"formula": "TlYGeCl6", "space_group": "P312", "property": "band gap", "method": {"name": "HSE06, without phonons or spin–orbit coupling, but for the values that name the coupling", "program": "dft", "known_error": "In our tests on ten halides of Tl or Pb, HSE06 without spin–orbit coupling missed the measured gap by 0.3 eV on average, either way."}, "notes": ["HSE06's band edges were sought on its k-mesh, at points where the ground state's bands lie at or near their edges, and where its own levels pointed to a narrower gap. So a place that symmetry doesn't fix is usually taken from those bands, and is only rough.", "The change that spin–orbit coupling makes to the gap is from HSE06 made self-consistent with it.", "In our tests on five halides of Tl or Pb, HSE06's gap with the coupling was 0.4 to 1.0 eV narrower than the measured one.", "Coordinates of k are in the reciprocal axes of the conventional cell."], "structure": {"cell": {"a": 6.925, "c": 6.597}, "sites": [["Tl", "1a", 0, 0, 0], ["Y", "1d", "1/3", "2/3", 0.5], ["Ge", "1f", "2/3", "1/3", 0.5], ["Cl", "6l", 0.002, 0.376, 0.2712]], "relaxed_in": "r²SCAN+rVV10", "starting_structure": "a calculated one from the Alexandria database"}, "values": {"band_gap_eV": 4.55, "gap_type": "indirect", "valence_top_at": "Γ", "conduction_bottom_at": "near k = (0.67, −0.33, 0.1)", "least_direct_gap_eV": 4.77, "least_direct_gap_at": "Γ", "band_gap_with_spin_orbit_eV": 4.32, "least_direct_gap_with_spin_orbit_eV": 4.61}, "ground_state": {"method": "r²SCAN+rVV10", "program": "dft", "energy_above_hull_meV_per_atom": 53, "band_gap_eV": 3.96, "band_gap_with_spin_orbit_eV": 3.75, "magnetic_order": "none"}, "run_times": {"this_property": ["HSE06 single point with band energies, 2 runs (9 atoms, 3×3×3 k-mesh): 12 s (bands at 1 k-point) and 19 s (bands at 6 k-points) on 16 vCPUs (AMD EPYC).", "HSE06+SOC single point with band energies (9 atoms, 3×3×3 k-mesh, bands at 1 k-point): 58 s on 16 vCPUs (AMD EPYC).", "Together these used 24 vCPU-minutes."]}}